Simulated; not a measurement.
{"formula": "Y2VB6", "space_group": "P6/mmm", "property": "magnetic moments under pressure", "method": {"name": "r²SCAN, from cells of slightly less and more volume with the shape and atoms relaxed, at 0 K", "program": "dft", "known_error": "In our tests of r²SCAN on three strongly magnetic metals, the net moment's fall with pressure was within 12% of the measured one in two of them, but three times too small in YFe₂, and in 29 crystals whose d ln m/d ln V was 1 or more, another meta-GGA found no magnetic order in half, and typically differed by a factor of two in the rest."}, "notes": ["The remaining notes are on the crystal's structure and ground state.", "r²SCAN can give a metal moments that are too large, or that the real one lacks, and can choose the wrong order."], "values": {"log_moment_slope_with_log_volume": 3.04, "hydrostatic_bulk_modulus_GPa": 179}, "structure": {"cell": {"a": 5.533, "c": 3.626}, "sites": [["Y", "2c", "1/3", "2/3", 0], ["V", "1a", 0, 0, 0], ["B", "6k", 0.3156, 0, 0.5]], "relaxed_in": "r²SCAN", "starting_structure": "a guess, made by putting other elements into a known structure and scaling its cell"}, "ground_state": {"method": "r²SCAN", "program": "dft", "energy_above_hull_meV_per_atom": 105, "magnetic_order": "antiferromagnetic"}, "notes_on_the_results": {"notes": ["With 2% less and more volume (steps of 0.02 in ln V), and the shape and atoms relaxed, in the same magnetic order, the pressure changes by +3.73 and −3.44 GPa, which is a bulk modulus of 179 GPa. Each 1% of volume changes a by 0.32% and c by 0.35%.", "The integral of the spin density's size, which is 0.17 μB per atom, changes by −6.03% when squeezed and by +6.12% when stretched, so d ln m/d ln V is 3.04."]}, "run_times": {"this_property": ["r²SCAN relaxation in a fixed cell, 7 runs (18 atoms, 567 k-points, spin-polarised, 3 steps): 7 to 22 s each on 16 vCPUs, summing to 1.9 min."]}}